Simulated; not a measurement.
{"formula": "Na5BaCl7", "space_group": "Cmcm", "property": "orbital make-up of the electronic states", "method": {"name": "r²SCAN+rVV10, with Löwdin's projections of the states", "program": "our DFT code", "known_error": "In our tests on 61 crystals, our DFT code and VASP agreed within 0.05 eV on a centre and 1 point on a share nine times in ten, but another choice of orbitals often changes a share by 10 to 60% of itself, and typically moves a centre by 0.1 eV, or by 0.3 for an early metal's d and 0.7 for a metal's p."}, "notes": ["Our DFT code projects the states on free atoms' orbitals, made orthogonal by Löwdin's method, and our own script averages over energy, so counts and shares are approximate.", "A shell's centre is the mean energy of the middle 80% of its filled states, over all its element's atoms, and its marks are the means around their 10% and 90% points. Its count includes its share of the bonds, so a formally empty shell has one too.", "Energies are from the valence-band top, and states are counted down to −17 eV. A shell may have gaps between its marks, so its centre is a mean and needn't be a level. Weight in a distant band can pull a mark far out, and the centre too.", "The shares of the highest filled and the lowest empty state are means over any states that are degenerate with them. Those within 0.3 eV can differ, since a flatter band nearby can outweigh that state.", "The rest of the states lies in shells that aren't named, such as most elements' outer s, or in no orbital, as between the atoms. Most metals' empty p shells aren't projected on, so their neighbours' counts and shares take in part of that weight.", "The empty d shell of Ba is projected on for the shares, and not for the counts.", "The d shell of Ba is wide enough to take in part of the neighbours' states, so its weight in the filled states can be too high.", "These states are calculated without spin–orbit coupling, which would split Ba 5p.", "The remaining notes are on the crystal's structure and ground state.", "The gap of a halide in r²SCAN+rVV10 is typically 25 to 35% too narrow, by our tests."], "values": {"filled_shells": {"Ba 5p": {"electrons_per_atom": 6.0, "centre_eV": -10.31, "lower_mark_eV": -10.8, "upper_mark_eV": -10.2}, "Cl 3p": {"electrons_per_atom": 5.8, "centre_eV": -0.9, "lower_mark_eV": -1.8, "upper_mark_eV": -0.3}}, "shares_within_0.3_eV_of_the_valence_band_top_percent": {"Cl 3p": 99, "the rest": 1}, "shares_within_0.3_eV_of_the_conduction_band_bottom_percent": {"Ba 5d": 83, "Cl 3p": 7, "the rest": 10}, "shares_of_the_highest_filled_state_percent": {"Cl 3p": 99, "the rest": 1}, "shares_of_the_lowest_empty_state_percent": {"Ba 5d": 83, "Cl 3p": 6, "the rest": 11}}, "structure": {"cell": {"a": 4.086, "b": 12.941, "c": 23.317}, "sites": [["Na", "4a", 0, 0, 0], ["Na", "8f", 0, 0.2743, 0.0706], ["Na", "8f", 0, 0.4588, 0.6411], ["Ba", "4c", 0, 0.7969, 0.25], ["Cl", "4c", 0, 0.4698, 0.25], ["Cl", "8f", 0, 0.0956, 0.6114], ["Cl", "8f", 0, 0.1806, 0.173], ["Cl", "8f", 0, 0.3654, 0.5347]], "relaxed_in": "r²SCAN+rVV10", "starting_structure": "a calculated one from the Alexandria database"}, "ground_state": {"method": "r²SCAN+rVV10", "program": "our DFT code", "energy_above_hull_meV_per_atom": 25, "magnetic_order": "none"}, "notes_on_the_results": {"notes": ["The highest energy at which Ba 5p holds most of the states is −10.05 eV, and the next band begins 7.95 eV above that."]}, "run_times": {"this_property": ["Our DFT code, r²SCAN+rVV10 single point with density of states, 2 runs (26 atoms, 147 k-points, 588-point k-mesh for the density of states): 44 s each on 16 vCPUs (AMD EPYC).", "Of these, the runs added for the analysis of the shells (methods run: r²SCAN+rVV10) used 12 vCPU-minutes.", "Of these, the runs added for the analysis of the band edges (methods run: r²SCAN+rVV10) used 12 vCPU-minutes.", "A calculation may also rest on runs that weren't added for it."]}}